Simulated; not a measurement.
{"material": "amorphous SiO₂/largely crystalline HfO₂ with an oxide layer of Tl, at 3.6×10¹⁴ cations/cm²", "family": "thinner and thicker dipole layers between amorphous silica and largely crystalline hafnia", "design": {"dopant": "Tl", "codopant": null, "share": 50, "cations": 4}, "added_cations_1e14_per_cm2": {"Tl": 3.63}, "method": "Learned potentials made this structure. NEP89 quenched the two films, and PET-MAD relaxed them, and then, with every mass set to 25 u, melted the middle of the stack at 5000 K, held it at 3200 K for 4.5 ps, cooled it to 1400 K in 9 ps and then to 100 K, and relaxed it. r²SCAN at 500 eV (PAW, Γ point, dipole correction) then relaxed it for up to 12 steps, towards 0.12 eV/Å. Atoms tagged 0 stayed where the potentials put them, and those tagged 2 moved as one body. The undoped stacks' and crystalline oxides' values were calculated beforehand in the DFT code, with the same PAW files. A threshold shift is the vacuum step of a blank, which is the same stack with a layer of HfO₂, less this stack's. The blank's layer has as many cations as this one. What HSE06 adds to the blank is taken from a blank with eight. No cell was tested for whether bonds still join the silica to the hafnia.", "check_against_measurements": "At this dose the method failed its check. With La, Al and Y, mean shifts from the blank were 0.165 V off, where predicting no shift gives 0.166, though the three came out in the measured order. From the stack with no layer, which wasn't the check's zero, they were 0.05 V off. The measured values were interpolated or scaled from other doses, and the other elements and quantities are unchecked at this one. No measured shift was compared for Tl.", "limits": "There is no silicon channel, gate metal or fixed charge, and the layer was put at the interface by hand. The potentials have no explicit long-range electrostatics. PET-MAD's energies favour large dipoles more than r²SCAN's do, so it probably exaggerates differences between layers. The slab's free faces can set its gap. The melt's height is fixed by an assumed volume for each oxide, which the added thickness mostly repeats.", "note": "This is one small glass. Its step scatters from glass to glass by 0.6 to 1.2 V, depending on the layer, so only the mean of many is a prediction. A state's shares are as the DFT code divides it among the atoms, and another division would give other shares.", "zero_of_the_shifts": "The blank only adds HfO₂ to HfO₂, which should shift nothing, yet its vacuum step lies 0.21 ± 0.05 V from that of the stack with no layer, for an unknown cause. So the zero of these shifts is unsure by about that much, and those from the blank were mostly more negative than the measured ones.", "threshold_shift_of_all_cells_V": {"mean": -0.675, "standard_error": 0.078, "cells": 127, "mean_from_the_stack_with_no_layer": -0.463}, "r2SCAN": {"vacuum_step_hafnia_less_silica_eV": -1.142, "slab_gap_eV": 3.291, "highest_filled_state_shares": {"Si": 0.02, "O": 0.5, "Hf": 0.01, "Tl": 0.47}, "lowest_empty_state_shares": {"Si": 0.0, "O": 0.4, "Hf": 0.59, "Tl": 0.01}, "threshold_shift_V": 0.131, "largest_force_left_eV_per_angstrom": 0.094, "dopants": {"Tl": {"effective_coordination_number": 2.31, "oxygen_bond_angstrom": 2.425, "share_of_its_oxygens_on_Si": 1.0, "share_of_its_oxygens_on_Hf": 0.0}}, "Si_O_Si_bridges": 43, "oxygens_on_one_Si": 9, "O_O_bonds": 0}, "structure_from_the_learned_potentials": {"cell_angstrom": [10.5, 10.5, 28.0], "elements": "Si O Si Si Si O O O O Si O O Si O O O O O Si O O Si O O Si Si O Si O Si O O O O Si O O Si O Si O O O Si Si O Si Si Si O Si O O O Si O O O O O O O O Si O O O O O Si O O Hf O Hf O O O O O O Hf O O O Hf Hf O Hf O O Hf Hf Hf O O Hf O Hf O O Hf Hf Hf O Hf O O O Hf O O Hf Hf Hf O O O O O O Hf O O Hf O O O O O O O O O O Hf O O Hf Hf O O O O O Tl O Tl Tl Tl", "tags": "000010011100010000011100110110011101101110000110110000111001101111001000221212122212212122222111211121122122221122122121122111222221111112111111111111", "positions_angstrom": [[8.664, 9.329, 6.304], [10.185, 8.838, 6.244], [7.684, 6.596, 6.158], [7.259, 2.282, 8.583], [7.889, 8.86, 11.64], [2.057, 10.131, 6.226], [5.978, 1.662, 7.79], [2.595, 5.856, 11.458], [4.59, 7.515, 11.926], [2.729, 2.318, 9.195], [9.453, 3.037, 5.311], [3.985, 9.291, 7.701], [4.941, 5.082, 6.331], [10.206, 0.055, 9.394], [10.035, 4.465, 7.56], [1.264, 8.725, 8.289], [8.048, 9.364, 7.825], [1.68, 3.224, 8.357], [7.469, 8.053, 8.624], [9.894, 3.661, 14.28], [3.582, 7.297, 9.498], [9.35, 3.049, 15.658], [6.226, 5.941, 5.814], [8.746, 0.332, 5.694], [5.184, 4.343, 9.27], [3.933, 6.491, 10.866], [8.416, 2.32, 7.468], [9.234, 0.822, 10.514], [4.058, 3.191, 9.489], [5.539, 1.998, 6.244], [4.389, 0.881, 5.974], [0.262, 5.604, 12.651], [7.921, 8.162, 10.146], [7.917, 1.439, 9.804], [3.386, 0.126, 7.015], [2.122, 1.586, 10.496], [0.547, 4.994, 10.02], [2.026, 5.938, 6.178], [8.808, 10.204, 11.579], [4.853, 9.146, 11.826], [6.676, 3.676, 9.205], [6.88, 1.986, 5.321], [7.811, 8.13, 5.556], [4.512, 8.522, 9.002], [0.859, 4.606, 8.474], [10.14, 1.934, 11.242], [1.193, 1.98, 11.8], [1.22, 8.806, 6.668], [1.229, 5.013, 11.512], [5.05, 5.344, 10.534], [9.922, 4.499, 5.931], [8.8, 5.603, 5.535], [1.813, 5.718, 7.779], [5.887, 7.891, 8.483], [10.473, 5.23, 14.236], [1.603, 3.534, 12.013], [6.428, 9.39, 12.09], [4.932, 5.23, 7.934], [3.539, 5.602, 5.712], [1.306, 8.945, 10.999], [1.529, 1.11, 13.074], [0.9, 5.006, 5.414], [4.655, 9.55, 10.239], [0.819, 9.437, 9.64], [8.457, 7.793, 12.645], [8.29, 10.362, 17.119], [4.967, 3.49, 6.02], [1.839, 7.519, 5.925], [3.924, 9.929, 12.835], [8.409, 1.913, 5.897], [7.998, 6.759, 7.772], [3.024, 1.074, 8.258], [6.195, 5.25, 21.163], [7.307, 3.501, 20.873], [4.499, 0.029, 18.544], [10.028, 10.498, 20.675], [8.577, 1.87, 18.571], [7.637, 1.752, 22.687], [9.24, 6.123, 14.679], [4.828, 1.748, 22.639], [10.027, 3.494, 20.671], [3.531, 10.498, 22.262], [5.89, 5.263, 19.051], [2.059, 10.497, 20.87], [7.308, 0.003, 20.874], [1.9, 8.797, 17.433], [0.943, 1.748, 21.152], [3.114, 7.137, 16.91], [0.945, 8.748, 21.155], [2.386, 8.749, 22.685], [2.386, 1.75, 22.678], [8.783, 3.498, 22.26], [0.945, 5.247, 21.153], [9.766, 3.537, 18.55], [5.83, 10.432, 16.991], [6.003, 3.518, 17.099], [6.196, 8.752, 21.161], [5.899, 8.764, 19.035], [9.769, 6.997, 18.57], [8.319, 7.022, 17.14], [4.779, 0.001, 20.679], [4.482, 7.011, 18.532], [1.955, 5.468, 17.044], [8.782, 0.0, 22.262], [7.639, 5.249, 22.689], [1.877, 1.67, 17.376], [10.08, 1.749, 22.632], [4.829, 5.249, 22.638], [2.057, 6.998, 20.871], [6.192, 1.751, 21.162], [0.65, 1.805, 19.017], [0.615, 7.17, 17.083], [3.531, 6.997, 22.263], [3.529, 3.498, 22.262], [9.718, 0.007, 18.557], [10.026, 6.997, 20.671], [4.829, 8.748, 22.635], [1.295, 5.25, 15.176], [2.386, 5.248, 22.684], [0.135, 2.716, 16.672], [8.647, 8.729, 18.93], [8.785, 6.998, 22.263], [7.639, 8.754, 22.689], [8.591, 5.226, 18.949], [4.466, 3.502, 18.504], [3.364, 1.752, 18.804], [4.778, 6.998, 20.678], [10.081, 5.246, 22.628], [4.778, 3.498, 20.68], [2.058, 3.5, 20.867], [10.081, 8.743, 22.631], [5.875, 1.693, 18.975], [3.427, 5.281, 18.624], [3.064, 0.029, 16.96], [3.375, 8.776, 18.83], [7.177, 8.71, 17.497], [0.675, 5.128, 18.722], [7.307, 7.002, 20.879], [7.076, 1.571, 17.193], [7.151, 5.33, 17.477], [0.59, 10.433, 17.096], [5.882, 6.982, 17.069], [2.832, 3.466, 17.008], [0.664, 8.769, 19.058], [8.166, 1.988, 15.517], [3.877, 1.564, 13.864], [8.707, 4.132, 16.745], [9.168, 8.457, 14.768], [7.632, 5.568, 12.789], [1.672, 9.194, 13.363]]}, "structure_after_r2SCAN": {"cell_angstrom": [10.5, 10.5, 28.0], "elements": "Si O Si Si Si O O O O Si O O Si O O O O O Si O O Si O O Si Si O Si O Si O O O O Si O O Si O Si O O O Si Si O Si Si Si O Si O O O Si O O O O O O O O Si O O O O O Si O O Hf O Hf O O O O O O Hf O O O Hf Hf O Hf O O Hf Hf Hf O O Hf O Hf O O Hf Hf Hf O Hf O O O Hf O O Hf Hf Hf O O O O O O Hf O O Hf O O O O O O O O O O Hf O O Hf Hf O O O O O Tl O Tl Tl Tl", "tags": "000010011100010000011100110110011101101110000110110000111001101111001000221212122212212122222111211121122122221122122121122111222221111112111111111111", "positions_angstrom": [[8.664, 9.329, 6.304], [10.185, 8.838, 6.244], [7.684, 6.596, 6.158], [7.259, 2.282, 8.583], [7.904, 8.88, 11.627], [2.057, 10.131, 6.226], [5.978, 1.662, 7.79], [2.594, 5.872, 11.473], [4.599, 7.537, 11.919], [2.736, 2.324, 9.192], [9.453, 3.037, 5.311], [3.985, 9.291, 7.701], [4.941, 5.082, 6.331], [10.227, 0.088, 9.373], [10.035, 4.465, 7.56], [1.264, 8.725, 8.289], [8.048, 9.364, 7.825], [1.68, 3.224, 8.357], [7.469, 8.053, 8.624], [9.774, 3.773, 14.312], [3.582, 7.3, 9.5], [9.157, 3.233, 15.696], [6.226, 5.941, 5.814], [8.746, 0.332, 5.694], [5.186, 4.351, 9.27], [3.933, 6.502, 10.873], [8.416, 2.32, 7.468], [9.252, 0.841, 10.501], [4.068, 3.192, 9.476], [5.539, 1.998, 6.244], [4.389, 0.881, 5.974], [0.235, 5.634, 12.646], [7.922, 8.162, 10.143], [7.92, 1.448, 9.804], [3.386, 0.126, 7.015], [2.14, 1.625, 10.509], [0.559, 4.991, 10.024], [2.026, 5.938, 6.178], [8.836, 10.212, 11.551], [4.868, 9.169, 11.816], [6.676, 3.679, 9.196], [6.88, 1.986, 5.321], [7.811, 8.13, 5.556], [4.512, 8.522, 9.002], [0.859, 4.606, 8.474], [10.152, 1.953, 11.233], [1.199, 2.005, 11.804], [1.22, 8.806, 6.668], [1.223, 5.033, 11.528], [5.042, 5.349, 10.536], [9.922, 4.499, 5.931], [8.8, 5.603, 5.535], [1.813, 5.718, 7.779], [5.887, 7.891, 8.483], [10.411, 5.319, 14.241], [1.593, 3.558, 12.041], [6.444, 9.423, 12.058], [4.932, 5.23, 7.934], [3.539, 5.602, 5.712], [1.343, 9.003, 10.986], [1.534, 1.133, 13.075], [0.9, 5.006, 5.414], [4.65, 9.558, 10.229], [0.83, 9.462, 9.629], [8.464, 7.832, 12.649], [8.066, 10.512, 17.128], [4.967, 3.49, 6.02], [1.839, 7.519, 5.925], [3.958, 9.965, 12.83], [8.409, 1.913, 5.897], [7.998, 6.759, 7.772], [3.024, 1.074, 8.258], [5.917, 5.421, 21.193], [7.029, 3.671, 20.902], [4.259, 0.2, 18.572], [9.75, 10.669, 20.705], [8.333, 2.043, 18.58], [7.359, 1.922, 22.716], [9.203, 6.243, 14.671], [4.55, 1.919, 22.668], [9.749, 3.664, 20.7], [3.253, 10.668, 22.291], [5.636, 5.432, 19.071], [1.78, 10.668, 20.899], [7.03, 0.173, 20.903], [1.67, 8.966, 17.477], [0.665, 1.918, 21.182], [2.893, 7.31, 16.952], [0.667, 8.918, 21.184], [2.108, 8.919, 22.714], [2.108, 1.921, 22.707], [8.505, 3.668, 22.289], [0.667, 5.417, 21.182], [9.522, 3.71, 18.587], [5.597, 10.602, 17.029], [5.79, 3.686, 17.135], [5.918, 8.923, 21.191], [5.642, 8.934, 19.062], [9.52, 7.162, 18.586], [8.099, 7.203, 17.132], [4.501, 0.171, 20.708], [4.244, 7.184, 18.563], [1.745, 5.636, 17.099], [8.504, 0.171, 22.291], [7.361, 5.42, 22.718], [1.658, 1.842, 17.43], [9.802, 1.919, 22.661], [4.551, 5.42, 22.667], [1.779, 7.168, 20.9], [5.914, 1.922, 21.192], [0.395, 1.973, 19.054], [0.4, 7.312, 17.125], [3.253, 7.168, 22.292], [3.251, 3.668, 22.291], [9.478, 0.178, 18.58], [9.748, 7.167, 20.701], [4.551, 8.918, 22.664], [1.217, 5.358, 15.193], [2.108, 5.418, 22.713], [-0.078, 2.906, 16.734], [8.385, 8.892, 18.962], [8.507, 7.169, 22.292], [7.361, 8.925, 22.718], [8.326, 5.396, 18.976], [4.236, 3.669, 18.53], [3.116, 1.917, 18.862], [4.5, 7.169, 20.708], [9.803, 5.417, 22.657], [4.5, 3.669, 20.709], [1.78, 3.67, 20.896], [9.803, 8.914, 22.66], [5.627, 1.865, 18.994], [3.179, 5.454, 18.666], [2.842, 0.199, 16.998], [3.118, 8.949, 18.88], [6.94, 8.876, 17.534], [0.423, 5.288, 18.761], [7.029, 7.172, 20.908], [6.85, 1.734, 17.207], [6.916, 5.496, 17.5], [0.366, 10.611, 17.146], [5.651, 7.146, 17.111], [2.638, 3.624, 17.062], [0.399, 8.933, 19.077], [7.963, 2.182, 15.555], [3.859, 1.603, 13.849], [8.51, 4.339, 16.756], [9.238, 8.582, 14.773], [7.637, 5.627, 12.766], [1.713, 9.2, 13.373]]}, "run_times": ["melt and quench of 2 cells with the learned potential PET-MAD, 64 runs (150 atoms): 1,851 to 4,333 s each on 4 vCPUs (AMD EPYC, Intel Xeon).", "r²SCAN relaxation, 127 runs (150 atoms): 107 to 1,980 s each on 16 vCPUs (AMD EPYC, Intel Xeon).", "HSE06 single point, 4 runs (150 atoms): 478 to 861 s each on 16 vCPUs (AMD EPYC, Intel Xeon)."]}